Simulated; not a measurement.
{"formula": "BaYb2CuO5", "space_group": "Pnma", "property": "the elastic constants, and the bulk, shear and Young's moduli", "method": {"name": "small strains, starting from the crystal as relaxed in r²SCAN+D3", "program": "our DFT code", "run_in": "r²SCAN+D3", "as_run": ["Our DFT code strained the relaxed crystal, in r²SCAN+D3."], "in_general": "The cell is strained slightly along each independent direction, its atoms are relaxed, and the elastic constants are read from the stresses, in the ground state's own method and magnetic order. The moduli are Hill's means for a dense polycrystal at 0 K. They say how a perfect crystal gives at first, and nothing of when it yields or breaks. Our DFT code, VASP or ABINIT gives the forces and stresses, and our own scripts fit the constants to them. Outside our DFT code they also relax the atoms, and they correct VASP's stress for its cutoff."}, "notes": ["Our DFT code strained the relaxed crystal, in r²SCAN+D3."], "structure": {"cell": {"a": 11.987, "b": 5.578, "c": 7.044}, "sites": [["Ba", "4c", 0.0958, 0.25, 0.0695], ["Yb", "4c", 0.2127, 0.25, 0.6161], ["Yb", "4c", 0.4263, 0.25, 0.8965], ["Cu", "4c", 0.3392, 0.25, 0.2829], ["O", "4c", 0.3989, 0.25, 0.5831], ["O", "8d", 0.0677, 0.5052, 0.6642], ["O", "8d", 0.228, 0.0033, 0.3581]], "relaxed_in": "r²SCAN+D3", "starting_structure": "a measured one from the Crystallography Open Database"}, "values": {"bulk_modulus_in_GPa": null, "shear_modulus_in_GPa": null, "Young's_modulus_in_GPa": null}, "notes_on_the_results": {"notes": ["Stiffness: no result. A strained cell's electrons did not reach self-consistency."]}, "run_times": {"this_calculation": ["Our DFT code, r²SCAN+D3 relaxation in a fixed cell for the elastic constants, with its SCF unconverged, 5 runs (36 atoms, 315 k-points, spin-polarised): 17 to 46 min each on 16 vCPUs, summing to 2.8 h.", "Our DFT code, r²SCAN+D3 relaxation in a fixed cell for the elastic constants (36 atoms, 315 k-points, spin-polarised, 6 steps): 50 min on 16 vCPUs (Intel Xeon).", "Together these used 58 vCPU-hours."]}}